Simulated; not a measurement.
{"formula": "Fe3Se4", "space_group": "P-1", "property": "magnetic ground state among collinear orders", "method": {"name": "r²SCAN", "program": "dft", "known_error": "On metals of V to Ni other than oxides and halides in our tests, it told rightly whether a magnet has a net moment or is an antiferromagnet in 82 of 96, made strong magnets' net moments 14% too large on average, and gave moments to 13 of 22 that have no magnetic order. Its competing phases and elements may have used any of our builds. Put on one zero, their energies agreed within 0.13 meV per atom in nine of ten, but about one magnetic run in fifty ended in another state."}, "notes": ["The moments are spins alone, and a site's is that within a sphere whose radius is about 0.4 of its atom's shortest bond.", "A label such as Fe3 counts that element's sites, in the structure's order.", "Moments that are too large can reverse the polarisation's sign, as they do in iron.", "In our tests r²SCAN made most magnetic metals' net moments too large, a few by over half. A weak moment can be several times too large, and even a large one may not be real.", "Without a U, r²SCAN can turn an insulating sulfide or selenide with moments into a metal, as r²SCAN did GaV₄S₈ in our tests, though most such metals had no gap in HSE06 either."], "caution": "Some of these results are doubtful; see the notes after them.", "values": {"magnetic_order": "ferrimagnetic", "kind_of_order_is_decided_in_this_method": true, "net_moment_μB_per_formula_unit": 3.7, "magnetisation_T": 0.3, "site_moments_μB": {"Fe3": 3.09, "Fe1": 3.04, "Fe2": -2.81, "Se3": 0.05, "Se4": 0.08, "Se1": 0.07}, "spin_polarisation_at_fermi_level_percent": -29, "list_of_orders": [{"order": "spins opposed in none of the Fe–Fe pairs at 2.58 Å, all at 2.87 Å, all at 3.23 Å and none at 4.60 Å", "energy_meV_per_magnetic_atom": -48}, {"order": "spins opposed in none of the Fe–Fe pairs at 2.58 Å, none at 2.87 Å, all at 3.23 Å and all at 4.60 Å", "energy_meV_per_magnetic_atom": -6.0}, {"order": "spins opposed in 1/3 of the Fe–Fe pairs at 2.58 Å, 2/3 at 2.87 Å, 2/3 at 3.23 Å and 1/3 at 4.60 Å", "energy_meV_per_magnetic_atom": -1.3}, {"order": "parallel spins", "energy_meV_per_magnetic_atom": 0}, {"order": "the ground state's order (spins opposed in 2/3 of the Fe–Fe pairs at 2.58 Å, 2/3 at 2.87 Å, none at 3.23 Å and 2/3 at 4.60 Å)", "energy_meV_per_magnetic_atom": 18.3}]}, "measured": ["Measured on Fe3Se4 (monoclinic, NiAs type with ordered vacancies, C2/m): saturation magnetisation 0.101 T (single crystal, 90 K, torque).", "Measured on Fe3Se4 (C2/m): saturation moment per atom 0.09857 μB (experimental value quoted from Adachi 1961).", "Measured on Fe3Se4 (C2/m): saturation moment per atom 0.1286 μB (powder, experimental value quoted from Lambert-Andron 1969)."], "structure": {"cell": {"a": 6.545, "b": 6.56, "c": 6.767, "alpha": 95.36, "beta": 90.29, "gamma": 93.77}, "sites": [["Fe", "2i", 0.0425, 0.2262, 0.4057], ["Fe", "2i", 0.1043, 0.4475, 0.8162], ["Fe", "2i", 0.276, 0.5875, 0.4502], ["Se", "2i", 0.127, 0.8575, 0.2801], ["Se", "2i", 0.2301, 0.374, 0.1289], ["Se", "2i", 0.2721, 0.7761, 0.7792], ["Se", "2i", 0.3584, 0.2754, 0.6127]], "relaxed_in": "r²SCAN", "starting_structure": "a calculated one from the Open Quantum Materials Database"}, "ground_state": {"method": "r²SCAN", "program": "dft", "energy_above_hull_meV_per_atom": 108}, "notes_on_the_results": {"notes": ["By their coarse meshes of k-points, the list's energies can be several meV off.", "The polarisation is averaged over about 0.1 eV, and is negative since it favours the minority spin.", "The crystal's relaxation began in space group R-3 with 14 atoms in the primitive cell, and didn't keep that symmetry.", "Another structure of this formula, one built by analogy with a form of Co₃Se₄, in space group Fd-3m, lies 51 meV per atom below the crystal.", "Another structure of this formula, a measured one (COD 1527086) in space group C2/m, lies 12 meV per atom below the crystal.", "Spins are parallel out to 2.89 Å, and opposed in all of the Fe2–Fe3 pairs at 2.93 Å and in all of the Fe1–Fe2 pairs at 2.93 Å.", "This is the lowest state found from 14 collinear starts. The list's distances and energies, per Fe, are from rougher runs with fewer k-points, on the structure relaxed from parallel spins. With the two compared states relaxed and with the full k-points, this state lies 115 meV per Fe below parallel spins. The order that is lowest in the list was relaxed too, and ended clearly higher. The list leaves out further states, from +9.8 up.", "This order ends lower than in the list, after a relaxation that strains the crystal by up to 6.1% and shifts atoms by up to 0.27 Å."]}}